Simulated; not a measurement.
{"formula": "La2HfO5", "space_group": "Pnma", "property": "orbital make-up of the electronic states", "method": {"name": "r²SCAN, with Löwdin's projections of the states", "program": "our DFT code", "known_error": "In our tests on 61 crystals, our DFT code and VASP agreed within 0.05 eV on a centre and 1 point on a share nine times in ten, but another choice of orbitals often changes a share by 10 to 60% of itself, and typically moves a centre by 0.1 eV, or by 0.3 for an early metal's d and 0.7 for a metal's p."}, "notes": ["Our DFT code projects the states on free atoms' orbitals, made orthogonal by Löwdin's method, and our own script averages over energy, so counts and shares are approximate.", "A shell's centre is the mean energy of the middle 80% of its filled states, over all its element's atoms, and its marks are the means around their 10% and 90% points. Its count includes its share of the bonds, so a formally empty shell has one too.", "What a shell has below the lowest energy that is counted, as in the 2s bands of N, O and F, is left out, so its count can be short.", "Energies are from the valence-band top, and states are counted down to −12 eV. A shell may have gaps between its marks, so its centre is a mean and needn't be a level. Weight in a distant band can pull a mark far out, and the centre too.", "The shares of the highest filled and the lowest empty state are means over any states that are degenerate with them. Those within 0.3 eV can differ, since a flatter band nearby can outweigh that state.", "The rest of the states lies in shells that aren't named, such as most elements' outer s, or in no orbital, as between the atoms. At the lowest empty state it is so large that the named shells are a poor description. Most metals' empty p shells aren't projected on, so their neighbours' counts and shares take in part of that weight.", "The d shell of La is wide enough to take in part of the neighbours' states, so its weight in the filled states can be too high.", "The f shell of La is empty in the free atom, so its count is mixed in from other states, and its weight in the filled states depends much on the projection.", "r²SCAN puts the empty f levels of La too low, so their share of the lowest empty states can be too high.", "These states are calculated without spin–orbit coupling, which would split Hf 5d.", "The remaining notes are on the crystal's structure and ground state.", "The gap in r²SCAN is typically 20 to 30% too narrow, by our tests."], "structure": {"cell": {"a": 11.179, "b": 3.945, "c": 11.897}, "sites": [["La", "4c", 0.1101, 0.25, 0.2212], ["La", "4c", 0.1324, 0.25, 0.5629], ["Hf", "4c", 0.179, 0.25, 0.8821], ["O", "4c", 0.0118, 0.25, 0.8403], ["O", "4c", 0.2304, 0.25, 0.046], ["O", "4c", 0.2642, 0.25, 0.3857], ["O", "4c", 0.2632, 0.25, 0.7327], ["O", "4c", 0.4966, 0.25, 0.1023]], "relaxed_in": "r²SCAN", "starting_structure": "a calculated one from the Materials Project"}, "values": {"filled_shells": {"La 5d": {"electrons_per_atom": 1.1, "centre_eV": -1.89, "lower_mark_eV": -3.0, "upper_mark_eV": -0.6}, "La 4f": {"electrons_per_atom": 0.2, "centre_eV": -0.87, "lower_mark_eV": -2.3, "upper_mark_eV": -0.2}, "Hf 5d": {"electrons_per_atom": 1.8, "centre_eV": -2.55, "lower_mark_eV": -3.4, "upper_mark_eV": -1.4}, "O 2p": {"electrons_per_atom": 4.8, "centre_eV": -1.48, "lower_mark_eV": -3.0, "upper_mark_eV": -0.3}}, "shares_within_0.3_eV_of_the_valence_band_top_percent": {"O 2p": 90, "La 4f": 3, "La 5d": 2, "the rest": 4}, "shares_within_0.3_eV_of_the_conduction_band_bottom_percent": {"La 5d": 37, "La 4f": 23, "O 2p": 12, "Hf 5d": 11, "the rest": 17}, "shares_of_the_highest_filled_state_percent": {"O 2p": 92, "La 4f": 2, "La 5d": 2, "the rest": 4}, "shares_of_the_lowest_empty_state_percent": {"La 4f": 8, "La 5d": 6, "Hf 5d": 3, "O 2p": 3, "the rest": 79}}, "ground_state": {"method": "r²SCAN", "program": "our DFT code", "energy_above_hull_meV_per_atom": 30, "magnetic_order": "none"}, "run_times": {"this_property": ["Our DFT code, r²SCAN single point with density of states (32 atoms, 63 k-points, 350-point k-mesh for the density of states): 67 s on 16 vCPUs (AMD EPYC)."]}}